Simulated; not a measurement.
{"formula": "CaIrPtGe2", "space_group": "I-4m2", "property": "Bader charges", "method": {"name": "r²SCAN, with Bader's analysis of the density", "program": "our DFT code", "known_error": "In our tests on over 100 crystals, our DFT code's and VASP's mean charges of an element differed by 0.01 e in the median, and by about 0.3 e at most, in perchlorates, where our DFT code's match a calculation with all the electrons."}, "notes": ["A Bader charge is not an oxidation state: in a salt it's usually smaller, and in an alloy it also counts how the atoms share the space.", "Our own script averages the atoms' charges, and gives any maximum of the density on a bond between two like atoms of a non-metal or metalloid to those atoms.", "Electrons between the atoms, as in an electride, count as an atom's unless the density has a maximum there.", "The values leave out spin–orbit coupling."], "caution": "The crystal's structure or ground state is in some doubt; see the notes after the results.", "values": {"mean_charges_e": {"Ca": 1.43, "Ir": -0.78, "Pt": -0.85, "Ge": 0.1}, "mean_basin_volumes_Å3": {"Ca": 13.3, "Ir": 21.5, "Pt": 21.4, "Ge": 17.1}}, "structure": {"cell": {"a": 4.116, "c": 10.673}, "sites": [["Ca", "2a", 0, 0, 0], ["Ir", "2c", 0, 0.5, 0.25], ["Pt", "2d", 0, 0.5, 0.75], ["Ge", "4e", 0, 0, 0.3806]], "relaxed_in": "r²SCAN", "starting_structure": "a calculated one from the Alexandria database"}, "ground_state": {"method": "r²SCAN", "program": "our DFT code", "energy_above_hull_meV_per_atom": 65, "magnetic_order": "none"}, "notes_on_the_results": {"notes": ["The remaining notes are on the crystal's structure and ground state.", "The crystal lies 65 meV per atom above another structure of this formula, one built by analogy with a form of CeIrPtGe₂, in space group P4/nmm."]}, "run_times": {"this_property": ["Our DFT code, r²SCAN single point with Bader charges (5 atoms, 972 k-points): 21 s on 4 vCPUs (Intel Xeon)."]}}